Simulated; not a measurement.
{"formula": "SrGa2As2", "space_group": "P2/m", "property": "Seebeck coefficient against doping and temperature", "of": {"carriers": "holes"}, "method": {"name": "Boltzmann equation at a constant relaxation time, on r²SCAN's bands with spin–orbit coupling", "program": "The DFT code and BoltzTraP2 26.3.1", "known_error": "In our tests on 18 doped crystals with gaps under 1 eV in r²SCAN, it missed 76 measured coefficients by 24 μV/K in the median, and nine in ten by under 100. Our checks add no k-points between the lines that a note describes, so a value can occasionally be off by several times what they show, above all where many bands cross near an edge, as in a supercell."}, "notes": ["Each mass is that of one parabolic band with as many holes and the same conductivity or Seebeck coefficient. Those are of the holes alone, and count the undoped crystal's own among them.", "The values without an axis are for grains of all orientations side by side. In so low a symmetry the axes are the conductivity's principal ones, which are found anew at each doping and temperature.", "While one sign of carrier conducts, the coefficient depends on how the relaxation time changes with energy, and not on its length. The second set of values has scattering in proportion to the density of states, which in doped crystals missed measurements by more, nearly always falling short, and sometimes had the wrong sign.", "The highest power factor is sought among the dopings of 10¹⁷ to 10²¹ per cm³ that give the coefficient the carriers' own sign, and leave the Fermi level within 0.5 eV of the gap.", "Doping only moves the Fermi level in the static crystal's bands, which is crude at 10²¹ per cm³. Phonon drag and polarons are left out, and whether the crystal can be so doped or so heated isn't calculated."], "caution": "Some of these results are doubtful; see the notes after them.", "values": {"net_doping_per_cm3": [1e+18, 1e+19, 1e+20, 1e+21], "seebeck_coefficient_microvolt_per_K": {"300 K": [408, 220, 76, null], "600 K": [495, 307, 126, null], "900 K": [123, 341, 165, null]}, "seebeck_coefficient_with_scattering_by_density_of_states_microvolt_per_K": {"300 K": [340, 157, 60, null], "600 K": [416, 256, 99, null], "900 K": [-124, 274, 128, null]}, "seebeck_coefficient_by_axis_microvolt_per_K": {"best conducting": {"300 K": [404, 216, 71, null], "600 K": [492, 299, 118, null], "900 K": [337, 338, 153, null]}, "second": {"300 K": [434, 246, 90, null], "600 K": [511, 331, 143, null], "900 K": [-80, 348, 182, null]}, "third": {"300 K": [372, 182, 61, null], "600 K": [453, 284, 136, null], "900 K": [-184, 334, 214, null]}}, "conductivity_over_relaxation_time_1e18_per_ohm_m_s": {"300 K": [0.073, 0.7, 5.7, null], "600 K": [0.062, 0.6, 5.4, null], "900 K": [0.12, 0.55, 5.0, null]}, "conductivity_over_relaxation_time_by_axis_1e18_per_ohm_m_s": {"best conducting": {"300 K": [0.16, 1.5, 12, null], "600 K": [0.13, 1.2, 11, null], "900 K": [0.19, 1.1, 9.5, null]}, "second": {"300 K": [0.045, 0.45, 4.8, null], "600 K": [0.047, 0.47, 4.8, null], "900 K": [0.14, 0.48, 4.6, null]}, "third": {"300 K": [0.016, 0.14, 0.68, null], "600 K": [0.01, 0.095, 0.71, null], "900 K": [0.034, 0.088, 0.78, null]}}, "undoped_seebeck_coefficient_microvolt_per_K": {"300 K": -430, "600 K": -224, "900 K": -143}, "undoped_seebeck_coefficient_with_scattering_by_density_of_states_microvolt_per_K": {"300 K": -903, "600 K": -454, "900 K": -264}, "undoped_seebeck_coefficient_by_axis_microvolt_per_K": {"best conducting": {"300 K": -45, "600 K": -430, "900 K": -323}, "second": {"300 K": -781, "600 K": 62, "900 K": 141}, "third": {"300 K": -572, "600 K": -387, "900 K": -348}}, "undoped_conductivity_over_relaxation_time_1e18_per_ohm_m_s": {"300 K": 1.2e-05, "600 K": 0.0097, "900 K": 0.12}, "undoped_conductivity_over_relaxation_time_by_axis_1e18_per_ohm_m_s": {"best conducting": {"300 K": 1.6e-05, "600 K": 0.013, "900 K": 0.18}, "second": {"300 K": 1.5e-05, "600 K": 0.012, "900 K": 0.14}, "third": {"300 K": 5.4e-06, "600 K": 0.0038, "900 K": 0.044}}, "undoped_carriers_of_each_sign_per_cm3": {"300 K": 47000000000000.0, "600 K": 4.9e+16, "900 K": 8.2e+17}, "fermi_level_below_the_valence_band_top_eV": {"300 K": [-0.06, 0.01, 0.13, null], "600 K": [-0.18, -0.05, 0.11, null], "900 K": [-0.29, -0.13, 0.08, null]}, "conductivity_mass_in_electron_masses": {"300 K": [0.39, 0.4, 0.49, null], "600 K": [0.46, 0.47, 0.53, null], "900 K": [0.52, 0.52, 0.57, null]}, "seebeck_mass_in_electron_masses": {"300 K": [0.51, 0.53, 0.56, null], "600 K": [0.54, 0.54, 0.52, null], "900 K": [0.52, 0.52, 0.5, null]}, "highest_power_factor_over_relaxation_time_1e10_W_per_m_K2_s": {"300 K": 4.1, "600 K": 9.0, "900 K": 13}, "doping_at_that_power_factor_per_cm3": {"300 K": 4e+19, "600 K": 6e+19, "900 K": 1e+20}, "seebeck_coefficient_at_that_power_factor_microvolt_per_K": {"300 K": 132, "600 K": 163, "900 K": 165}, "gap_of_these_bands_eV": 0.58}, "structure": {"cell": {"a": 9.621, "b": 4.056, "c": 12.559, "beta": 95.84}, "sites": [["Sr", "1a", 0, 0, 0], ["Sr", "1g", 0.5, 0, 0.5], ["Sr", "2n", 0.2011, 0.5, 0.2758], ["Ga", "2m", 0.1077, 0, 0.5633], ["Ga", "2m", 0.4, 0, 0.0533], ["Ga", "2n", 0.196, 0.5, 0.8238], ["Ga", "2n", 0.3932, 0.5, 0.7198], ["As", "2m", 0.0522, 0, 0.7576], ["As", "2m", 0.4504, 0, 0.2536], ["As", "2n", 0.244, 0.5, 0.0236], ["As", "2n", 0.2594, 0.5, 0.5343]], "relaxed_in": "r²SCAN", "starting_structure": "a calculated one from the Materials Project"}, "ground_state": {"method": "r²SCAN", "program": "dft", "energy_above_hull_meV_per_atom": 0, "magnetic_order": "none"}, "notes_on_the_results": {"notes": ["The undoped crystal's own electrons and holes change the coefficient by 10 μV/K or more up to 10¹⁹ per cm³ at 900 K, and the second set's often at heavier doping and lower temperature too. Those values hang on the gap, and on giving electrons and holes the same relaxation time. r²SCAN usually makes a gap too narrow. HSE06 gives these bands a gap of 0.83 eV.", "The bands have a gap of 0.58 eV, against a gap of 0.59 eV without spin–orbit coupling.", "The sums count the calculated bands' states within 1.2 eV of the band edges, with BoltzTraP2's limit on the Fermi function's argument (fd._FD_XMAX) set to 60. For the second set, our script finds the mean squared velocity at each energy in bins of 0.005 meV, on up to eight randomly shifted k-meshes.", "BoltzTraP2 interpolated the bands from 1,099 k-points that symmetry leaves distinct, and misses further points near the edges by about 1 meV. The crystal's lattice planes lie up to 12.5 Å apart, so each k-point near a band edge was put on a line of 16 across the zone, at right angles to those planes. As a check, the sums were repeated with lines of half as many, and with a Fourier series that is smoother from one line to the next, each time with other random shifts. That changes the given tables of Seebeck coefficients and conductivities by 1% or less, with a coefficient's size taken as at least 86 μV/K and at most 500.", "The undoped values hang on the gap, and the coefficient above all on the assumption that electrons and holes have the same relaxation time. At 300 and 600 K they hold only for a perfect crystal, since a real one's defects can outnumber so few carriers.", "A null Seebeck coefficient at one doping is where the Fermi level would lie over 0.5 eV beyond the gap, which wasn't calculated.", "The remaining notes are on the crystal's structure and ground state.", "At its size, the gap in r²SCAN is typically 20 to 40% too narrow, by our tests, and can be under half the real one."]}, "run_times": {"this_property": ["r²SCAN+SOC single point with band energies, 4 runs (20 atoms, 48 k-points): from 50 s (bands at 28 k-points) to 2.5 min (bands at 139 k-points) on 16 vCPUs (AMD EPYC), summing to 7.0 min.", "r²SCAN+SOC single point with band energies, 6 runs (20 atoms, 48 k-points): from 2.3 min to 6.4 min (both of those: bands at 134 k-points) on 16 vCPUs (Intel Xeon), summing to 29 min.", "BoltzTraP2, band interpolation and Boltzmann transport, 3 runs (20 atoms, 12 bands): from 21 s (639 irreducible k-points) to 33 s (1,099 irreducible k-points) on 4 vCPUs (AMD EPYC), summing to 80 s.", "Together these used 9.8 vCPU-hours."]}}